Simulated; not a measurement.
{"formula": "Ca2Ru2O7", "space_group": "Fd-3m", "property": "pair of antisites", "of": {"defect": "Ca and Ru on each other's sites", "charge": 0}, "method": {"name": "r²SCAN supercell, relaxed in a fixed cell", "program": "dft", "known_error": "It wasn't checked against measurement; in seven tests a larger cell changed it by up to 0.34 eV, and may change it by more where the two atoms aren't neighbours or leave their sites."}, "notes": ["Two nearby atoms of unlike elements, from among Ca and Ru, were exchanged in an antiferromagnetic supercell of 88 atoms that repeats every 10.2 Å, and all atoms were relaxed in the fixed cell.", "Only the neutral defect was calculated, though in a crystal with a gap a charged one may cost less.", "The remaining notes are on the crystal's structure and ground state.", "A real form can lie above another if it is made at high pressure or temperature. DFT can also misrank two forms, as r²SCAN puts rutile above anatase, and hcp Co above bcc.", "r²SCAN can choose the wrong magnetic order, or give one to a crystal that really has none."], "caution": "The crystal's structure or ground state is in some doubt; see the notes after the results.", "structure": {"origin_choice": 2, "cell": {"a": 10.196}, "sites": [["Ca", "16c", 0, 0, 0], ["Ru", "16d", 0.5, 0.5, 0.5], ["O", "8a", 0.125, 0.125, 0.125], ["O", "48f", 0.4311, 0.125, 0.125]], "relaxed_in": "r²SCAN", "starting_structure": "a calculated one from the Materials Project"}, "values": {"energy_to_exchange_two_nearby_atoms_eV": 1.66}, "ground_state": {"method": "r²SCAN", "program": "dft", "energy_above_hull_meV_per_atom": 9, "magnetic_order": "antiferromagnetic"}, "notes_on_the_results": {"notes": ["The cheapest pair is Ca–Ru (3.59 Å), whose exchange takes 1.66 eV.", "The mean distance to the atoms that were nearest to each site goes from 2.21 to 1.81 Å with Ru on Ca's site (2 O) and from 1.94 to 2.19 Å with Ca on Ru's site (6 O). The distances that shorten by 0.4 Å or more, to under 3.6 Å, are 1 O–Ru from 2.21 to 1.80 Å, 1 O–Ru from 2.51 to 1.84 Å, 1 O–Ru from 2.59 to 1.98 Å, 1 Ca–Ru from 3.59 to 3.17 Å, 1 Ru–Ru from 3.57 to 3.14 Å, 2 O–Ru from 4.06 to 3.55 Å and 5 more, which may include new bonds. Besides, 1 Ru and 1 O move by 0.6 to 0.7 Å.", "The exchanged atoms' moments: Ru −0.5 μB, against −1.4 on its own site. Each is counted in a sphere whose size follows the atom's shortest bond, so part of a change can come from that. It has a net moment of 2.00 μB. The crystal's gap in r²SCAN is 0.15 eV, and the swap leaves no level deep in it, and no free electrons or holes.", "A learned potential (PET-OMat) gave DFT its first guesses. It also pushed the atoms around this pair to look for other minima, and the lowest that it reached in that way led DFT to a higher form. Also relaxed: Ca–Ru (3.62 Å) from its first guess, 0.01 eV higher; Ca–Ru (3.57 Å) from a pushed guess, 0.03 eV higher; Ca–Ru (3.59 Å) from a pushed guess, 0.09 eV higher; Ca–Ru (3.62 Å) from a pushed guess, 0.12 eV higher; Ca–Ru (3.64 Å) from a pushed guess, 0.14 eV higher; Ca–Ru (3.64 Å) from its first guess, 0.20 eV higher; Ca–Ru (3.57 Å) from its first guess, 0.22 eV higher.", "The remaining notes are on the crystal's structure and ground state.", "The crystal lies 9 meV per atom above another structure of this formula, one built by analogy with a form of Ca₂Os₂O₇, in space group Ima2.", "In its magnetic order, a distortion shifts atoms by up to 0.05 Å, which is averaged out in the structure that is given.", "Without a U, the gap in r²SCAN of a compound with moments on an open d shell can be several times too narrow.", "The ground state leaves out spin–orbit coupling, which is strong on Ru, and can change or remove the moments, and with them the order and any gap."]}, "run_times": {"this_property": ["The learned potential PET-OMat, relaxations of a supercell with an antisite pair (88 atoms, 4 defect positions): 89 s on 16 vCPUs (AMD EPYC).", "r²SCAN relaxation in a fixed cell, 11 runs (88 atoms, 3×3×3 k-mesh, spin-polarised): from 3.2 min (5 steps) to 7.6 min (6 steps) on 16 vCPUs, summing to 60 min.", "r²SCAN single point, 21 runs (spin-polarised): from 30 s (44 atoms, 54 k-points) to 4.4 min (88 atoms, 36 k-points) on 16 vCPUs (AMD EPYC), summing to 64 min.", "Together these used 33 vCPU-hours.", "Its runs, timed or not, include those on the perfect crystal."]}}